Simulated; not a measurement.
{"material": "Sr₀.₅Pb₀.₅HfO₃/BaZr₀.₂₅Hf₀.₇₅O₃ on BaZr₀.₂₅Hf₀.₇₅O₃(001)", "family": "junctions of perovskite oxides", "design": {"substrate": "BaZr0.25Hf0.75O3", "face": "001", "first": "Sr0.5Pb0.5HfO3", "second": "BaZr0.25Hf0.75O3"}, "junction": "Sr₀.₅Pb₀.₅HfO₃/BaZr₀.₂₅Hf₀.₇₅O₃ on BaZr₀.₂₅Hf₀.₇₅O₃(001)", "structure": "perovskite", "substrate": "BaZr₀.₂₅Hf₀.₇₅O₃", "face": "(001)", "method": {"program": "dft", "version": "0.2.0 for most permittivities and relaxations of superlattices", "settings": "PAW at 520 eV. Each layer is relaxed in r²SCAN as a strained bulk crystal. Its band edges are those of a dielectric-dependent hybrid, which is PBE0 with its share of exact exchange set once to the inverse of the layer's electronic permittivity in r²SCAN. r²SCAN adds the shifts from a finer k-mesh and from spin–orbit coupling. The potentials at the atoms of an r²SCAN superlattice line up the two layers, whose middles are held while the interfaces relax, and the barriers are the mean of its two interfaces'."}, "check_against_measurements": {"summary": "The barrier for holes was compared with five measured junctions (Schafranek et al., 2011; Treske et al., 2015; Baniecki et al., 2017; Kim et al., 2019; Hoffmann et al., 2026), which are too few for a verdict. Two of the five are photoemission values that their authors think 0.3 and 0.4 eV too small, and two more junctions were left out since laboratories disagree. Its mean error was 0.58 eV in a value, more than the measured values' mean size of 0.34 eV, and 0.43 eV in a change between two junctions, which beats predicting no change (0.73 eV) only through one of the five. Two barriers calculated as 1.1 eV were measured as 0.16 and 0.30 eV, and one calculated as −0.54 eV as 0.15 eV. HSE06, which hadn't been chosen beforehand, did better on the same five, with 0.37 eV in a value and 0.16 eV in a change. The barrier for electrons did worse than predicting no change, with a mean error of 1.2 eV on six junctions, whose values were derived from valence offsets and gaps, or from tunnelling fits that their authors call underestimates (Kim et al., 2017 and 2019; Cho et al., 2021). Alloys and the gaps are unchecked.", "properties": {"barrier for holes": {"bar": "missed, with too few cases, an error in a change of 0.43 eV, against a bar of 0.35 and 0.73 for predicting no change, and an error in a value of 0.58 eV, against a bar of 0.17", "least_change_taken_as_resolved": "0.75 eV"}}, "failed": {"barrier for electrons": "an error in a change of 0.83 eV, against a bar of 0.13 and 0.27 for predicting no change"}}, "warnings": "An alloy is one small ordered cell, the interfaces are undoped, and the atoms don't vibrate. Whether a layer could be grown, or would relax its strain, separate or take another structure, is untested. Each bulk layer keeps a centre of inversion, so a ferroelectric is calculated unpolarised. The superlattice's free planes can polarise. In five junctions with a titanate, barring their moves in the plane changed the r²SCAN line-up by up to 0.05 eV. Relaxed in the DFT code's r²SCAN, eleven alloys' lattice constants lay from 0.1% below to 0.8% above the interpolated ones, so an alloy's strains can be out by that much. Two B cations in equal amounts are in rock-salt order, whose gap may be far from a random alloy's. The layers share an AO plane at one interface and a BO₂ plane at the other, and the barriers are the mean of the two. Those planes leave no charge even where the cations' valences differ, so any electron gas is left out.", "definitions": "The barrier for electrons is the second layer's conduction edge less the first's, and that for holes is the first's valence edge less the second's. Of the four methods, the last is the result, and the only one that the check against measurements speaks of. The substrate only sets the lattice in the plane. Strain is positive under tension, against a lattice that in an alloy is interpolated linearly between calculated ones.", "barriers_from_the_first_layer_into_the_second_eV": {"r²SCAN": {"electrons": -0.421, "holes": 0.525}, "HSE06": {"electrons": -0.342, "holes": 0.79}, "dielectric-dependent hybrid": {"electrons": -0.268, "holes": 0.894}, "that hybrid with spin–orbit coupling": {"electrons": 0.157, "holes": 0.895}}, "calculated_alignment": "straddling (type I)", "layers": [{"material": "Sr₀.₅Pb₀.₅HfO₃", "is_an_ordered_model_of_an_alloy": true, "strains_along_the_cell_vectors_in_the_plane_percent": [2.07, 2.07], "principal_strains_in_the_plane_percent": [2.07, 2.07], "strain_along_the_growth_percent": -1.44, "mean_bonds_A": {"Hf–O": 2.101}, "mean_B_O_B_angles_degrees": {"in the plane": 161.5, "across the plane": 156.1}, "electronic_permittivity_r2scan": 4.83, "share_of_exact_exchange": 0.207, "orbitals_of_the_edges_r2scan": {"valence": {"O 2p": 0.782, "Pb 6s": 0.203, "Pb 6p": 0.01}, "conduction": {"O 2s": 0.068, "O 2p": 0.106, "Hf 6s": 0.009, "Hf 5d": 0.128, "Pb 6p": 0.686}}, "gap_eV": {"r²SCAN": 3.924, "HSE06": 4.561, "dielectric-dependent hybrid": 4.941, "that hybrid with spin–orbit coupling": 4.457}, "structure_before_relaxing_A": {"symbols": ["O", "O", "O", "O", "O", "O", "O", "O", "O", "O", "O", "O", "Hf", "Hf", "Hf", "Hf", "Sr", "Pb", "Sr", "Pb"], "cell": [[5.917, 0.0, 0.0], [0.0, 5.917, 0.0], [0.0, 0.0, 8.097836]], "positions": [[1.331325, 1.627175, -0.202451], [4.289825, 1.331325, 0.202451], [1.627175, 4.585675, -0.202451], [4.585675, 4.289825, 0.202451], [0.295843, 0.0, 2.024459], [2.662657, 2.9585, 2.024459], [1.331325, 1.627175, 4.251369], [4.289825, 1.331325, 3.846467], [1.627175, 4.585675, 4.251369], [4.585675, 4.289825, 3.846467], [-0.295843, 0.0, 6.073377], [3.254343, 2.9585, 6.073377], [0.0, 0.0, 0.0], [2.9585, 2.9585, 0.0], [0.0, 0.0, 4.048918], [2.9585, 2.9585, 4.048918], [2.9585, 0.0, 2.024459], [0.0, 2.9585, 2.024459], [2.9585, 0.0, 6.073377], [0.0, 2.9585, 6.073377]]}, "structure_after_relaxing_A": {"symbols": ["O", "O", "O", "O", "O", "O", "O", "O", "O", "O", "O", "O", "Hf", "Hf", "Hf", "Hf", "Sr", "Pb", "Sr", "Pb"], "cell": [[5.917, 0.0, 0.0], [0.0, 5.917, 0.0], [0.0, 0.0, 8.079956]], "positions": [[1.434486, 1.52467, 7.74862], [4.352227, 1.394699, 0.321202], [1.564773, 4.522301, 7.758754], [4.482514, 4.39233, 0.331336], [0.446425, 0.015462, 2.019989], [2.553377, 3.00671, 2.019989], [1.434486, 1.52467, 4.371314], [4.352227, 1.394699, 3.718776], [1.564773, 4.522301, 4.361179], [4.482514, 4.39233, 3.708642], [5.470575, -0.015462, 6.059967], [3.363623, 2.91029, 6.059967], [0.0, -0.0, 0.0], [2.9585, 2.9585, 0.0], [0.0, -0.0, 4.039978], [2.9585, 2.9585, 4.039978], [2.980872, -0.072453, 2.019989], [-0.145896, 2.932984, 2.019989], [2.936128, 0.072453, 6.059967], [0.145896, 2.984016, 6.059967]]}}, {"material": "BaZr₀.₂₅Hf₀.₇₅O₃", "is_an_ordered_model_of_an_alloy": true, "strains_along_the_cell_vectors_in_the_plane_percent": [0.0, 0.0], "principal_strains_in_the_plane_percent": [0.0, 0.0], "strain_along_the_growth_percent": 0.0, "mean_bonds_A": {"Zr–O": 2.1, "Hf–O": 2.089}, "mean_B_O_B_angles_degrees": {"in the plane": 180.0, "across the plane": 180.0}, "electronic_permittivity_r2scan": 4.37, "share_of_exact_exchange": 0.229, "orbitals_of_the_edges_r2scan": {"valence": {"O 2p": 1.0}, "conduction": {"Zr 4d": 0.45, "Hf 5d": 0.549}}, "gap_eV": {"r²SCAN": 4.028, "HSE06": 5.009, "dielectric-dependent hybrid": 5.566, "that hybrid with spin–orbit coupling": 5.509}, "structure_before_relaxing_A": {"symbols": ["O", "O", "O", "O", "O", "O", "O", "O", "O", "O", "O", "O", "Zr", "Hf", "Hf", "Hf", "Ba", "Ba", "Ba", "Ba"], "cell": [[5.917, 0.0, 0.0], [0.0, 5.917, 0.0], [0.0, 0.0, 8.368]], "positions": [[1.331325, 1.627175, -0.209198], [4.289825, 1.331325, 0.209198], [1.627175, 4.585675, -0.209198], [4.585675, 4.289825, 0.209198], [0.295853, 0.0, 2.092], [2.662647, 2.9585, 2.092], [1.331325, 1.627175, 4.393198], [4.289825, 1.331325, 3.974802], [1.627175, 4.585675, 4.393198], [4.585675, 4.289825, 3.974802], [-0.295853, 0.0, 6.276], [3.254353, 2.9585, 6.276], [0.0, 0.0, 0.0], [2.9585, 2.9585, 0.0], [0.0, 0.0, 4.184], [2.9585, 2.9585, 4.184], [2.9585, 0.0, 2.092], [0.0, 2.9585, 2.092], [2.9585, 0.0, 6.276], [0.0, 2.9585, 6.276]]}, "structure_after_relaxing_A": {"symbols": ["O", "O", "O", "O", "O", "O", "O", "O", "O", "O", "O", "O", "Zr", "Hf", "Hf", "Hf", "Ba", "Ba", "Ba", "Ba"], "cell": [[5.917, 0.0, 0.0], [0.0, 5.917, 0.0], [8e-06, -4.6e-05, 8.368309]], "positions": [[1.485457, 1.484314, 8.368249], [4.43266, 1.485414, 6.7e-05], [1.484348, 4.431541, 8.368243], [4.431551, 4.43264, 6.1e-05], [0.000118, -5.7e-05, 2.101528], [2.958368, 2.958419, 2.093725], [1.478855, 1.480178, 4.184202], [4.436831, 1.478809, 4.184112], [1.480177, 4.438145, 4.184197], [4.438153, 4.436776, 4.184107], [5.91689, 1.1e-05, 6.266782], [2.958641, 2.958535, 6.274585], [0.0, 0.0, 0.0], [2.9585, 2.9585, 0.0], [4e-06, -2.3e-05, 4.184155], [2.958504, 2.958477, 4.184155], [2.958436, 3.8e-05, 2.095312], [9.9e-05, 2.958542, 2.095282], [2.958572, -8.4e-05, 6.272998], [-9.1e-05, 2.958412, 6.273028]]}}], "superlattice": {"thicknesses_A": {"BaZr₀.₂₅Hf₀.₇₅O₃": 23.0, "Sr₀.₅Pb₀.₅HfO₃": 26.3}, "atoms_held": [1, 3, 6, 8, 11, 14, 17, 20, 23, 26, 29, 31, 34, 36, 39, 42, 45, 48, 51, 53, 56, 59, 63, 66, 70, 73, 76, 79, 82, 85, 89, 92, 95, 98, 102, 105, 108, 111, 115, 118], "structure_before_relaxing_A": {"symbols": ["O", "O", "O", "O", "O", "O", "O", "O", "O", "O", "O", "O", "O", "O", "O", "O", "O", "O", "O", "O", "O", "O", "O", "O", "O", "O", "O", "O", "O", "O", "O", "O", "O", "Zr", "Zr", "Zr", "Hf", "Hf", "Hf", "Hf", "Hf", "Hf", "Hf", "Hf", "Ba", "Ba", "Ba", "Ba", "Ba", "Ba", "Ba", "Ba", "Ba", "Ba", "Ba", "O", "O", "O", "O", "O", "O", "O", "O", "O", "O", "O", "O", "O", "O", "O", "O", "O", "O", "O", "O", "O", "O", "O", "O", "O", "O", "O", "O", "O", "O", "O", "O", "O", "O", "O", "O", "O", "O", "O", "Hf", "Hf", "Hf", "Hf", "Hf", "Hf", "Hf", "Hf", "Hf", "Hf", "Hf", "Hf", "Hf", "Sr", "Sr", "Sr", "Pb", "Pb", "Pb", "Sr", "Sr", "Sr", "Sr", "Pb", "Pb", "Pb"], "cell": [[5.917, 0.0, 0.0], [0.0, 5.917, 0.0], [2.2e-05, -0.000127, 49.272707]], "positions": [[1.485471, 1.484233, 49.272646], [1.485457, 1.484314, 8.368249], [1.485465, 1.484268, 16.736558], [4.432668, 1.485368, 8.368376], [4.432676, 1.485322, 16.736685], [1.484362, 4.43146, 49.27264], [1.484348, 4.431541, 8.368243], [1.484356, 4.431495, 16.736552], [4.431559, 4.432594, 8.36837], [4.431567, 4.432548, 16.736679], [0.000118, 5.916943, 2.101528], [0.000126, 5.916897, 10.469837], [0.000134, 5.916851, 18.838146], [2.958368, 2.958419, 2.093725], [2.958376, 2.958373, 10.462034], [2.958384, 2.958327, 18.830343], [1.478855, 1.480178, 4.184202], [1.478863, 1.480132, 12.552511], [1.478871, 1.480086, 20.92082], [4.436831, 1.478809, 4.184112], [4.436839, 1.478763, 12.552421], [4.436847, 1.478717, 20.92073], [1.480177, 4.438145, 4.184197], [1.480185, 4.438099, 12.552506], [1.480193, 4.438053, 20.920815], [4.438153, 4.436776, 4.184107], [4.438161, 4.43673, 12.552416], [4.438169, 4.436684, 20.920725], [5.91689, 1.1e-05, 6.266782], [5.916898, -3.5e-05, 14.635091], [2.958641, 2.958535, 6.274585], [2.958649, 2.958489, 14.642894], [2.958657, 2.958443, 23.011203], [-0.0, -0.0, -0.0], [8e-06, 5.916954, 8.368309], [1.6e-05, 5.916908, 16.736618], [2.958508, 2.958454, 8.368309], [2.958516, 2.958408, 16.736618], [4e-06, 5.916977, 4.184155], [1.2e-05, 5.916931, 12.552464], [2e-05, 5.916885, 20.920773], [2.958504, 2.958477, 4.184155], [2.958512, 2.958431, 12.552464], [2.95852, 2.958385, 20.920773], [2.958436, 3.8e-05, 2.095312], [2.958444, -8e-06, 10.463621], [2.958452, 5.916946, 18.83193], [9.9e-05, 2.958542, 2.095282], [0.000107, 2.958496, 10.463591], [0.000115, 2.95845, 18.8319], [2.958572, 5.916916, 6.272998], [2.95858, 5.91687, 14.641307], [5.916909, 2.958412, 6.273028], [5.916917, 2.958366, 14.641337], [5.916925, 2.95832, 23.009646], [1.434508, 1.524544, 24.701503], [1.434508, 1.524544, 32.781459], [1.434508, 1.524544, 40.861415], [4.352249, 1.394572, 25.354041], [4.352249, 1.394572, 33.433997], [4.352249, 1.394572, 41.513953], [4.352227, 1.394699, 0.321202], [1.564795, 4.522174, 24.711637], [1.564795, 4.522174, 32.791593], [1.564795, 4.522174, 40.871549], [4.482536, 4.392204, 25.364175], [4.482536, 4.392204, 33.444131], [4.482536, 4.392204, 41.524087], [4.482514, 4.39233, 0.331336], [0.446447, 0.015335, 27.052828], [0.446447, 0.015335, 35.132784], [0.446447, 0.015335, 43.21274], [2.553399, 3.006584, 27.052828], [2.553399, 3.006583, 35.132784], [2.553399, 3.006584, 43.21274], [1.434508, 1.524543, 29.404153], [1.434508, 1.524543, 37.484109], [1.434508, 1.524544, 45.564065], [4.352249, 1.394572, 28.751615], [4.352249, 1.394572, 36.831571], [4.352249, 1.394572, 44.911527], [1.564795, 4.522174, 29.394018], [1.564795, 4.522174, 37.473974], [1.564795, 4.522174, 45.55393], [4.482536, 4.392204, 28.741481], [4.482536, 4.392204, 36.821437], [4.482536, 4.392204, 44.901393], [5.470597, 5.901412, 23.01285], [5.470597, 5.901412, 31.092806], [5.470597, 5.901412, 39.172762], [5.470597, 5.901412, 47.252718], [3.363645, 2.910164, 31.092806], [3.363645, 2.910164, 39.172762], [3.363645, 2.910164, 47.252718], [2.2e-05, 5.916873, 25.032839], [2.2e-05, 5.916874, 33.112795], [2.2e-05, 5.916874, 41.192751], [2.958522, 2.958374, 25.032839], [2.958522, 2.958374, 33.112795], [2.958522, 2.958374, 41.192751], [2.9585, 2.9585, 0.0], [2.2e-05, 5.916874, 29.072817], [2.2e-05, 5.916873, 37.152773], [2.2e-05, 5.916873, 45.232729], [2.958522, 2.958374, 29.072817], [2.958522, 2.958374, 37.152773], [2.958522, 2.958374, 45.232729], [2.980894, 5.84442, 27.052828], [2.980894, 5.844421, 35.132784], [2.980894, 5.84442, 43.21274], [5.771126, 2.932858, 27.052828], [5.771126, 2.932858, 35.132784], [5.771126, 2.932858, 43.21274], [2.93615, 0.072326, 23.01285], [2.93615, 0.072326, 31.092806], [2.93615, 0.072326, 39.172762], [2.93615, 0.072326, 47.252718], [0.145918, 2.98389, 31.092806], [0.145918, 2.98389, 39.172762], [0.145918, 2.98389, 47.252718]]}, "structure_after_relaxing_A": {"symbols": ["O", "O", "O", "O", "O", "O", "O", "O", "O", "O", "O", "O", "O", "O", "O", "O", "O", "O", "O", "O", "O", "O", "O", "O", "O", "O", "O", "O", "O", "O", "O", "O", "O", "Zr", "Zr", "Zr", "Hf", "Hf", "Hf", "Hf", "Hf", "Hf", "Hf", "Hf", "Ba", "Ba", "Ba", "Ba", "Ba", "Ba", "Ba", "Ba", "Ba", "Ba", "Ba", "O", "O", "O", "O", "O", "O", "O", "O", "O", "O", "O", "O", "O", "O", "O", "O", "O", "O", "O", "O", "O", "O", "O", "O", "O", "O", "O", "O", "O", "O", "O", "O", "O", "O", "O", "O", "O", "O", "O", "Hf", "Hf", "Hf", "Hf", "Hf", "Hf", "Hf", "Hf", "Hf", "Hf", "Hf", "Hf", "Hf", "Sr", "Sr", "Sr", "Pb", "Pb", "Pb", "Sr", "Sr", "Sr", "Sr", "Pb", "Pb", "Pb"], "cell": [[5.917, 0.0, 0.0], [0.0, 5.917, 0.0], [2.2e-05, -0.000127, 49.272707]], "positions": [[1.598921, 1.360443, 49.123705], [1.485457, 1.484314, 8.368249], [1.482103, 1.486671, 16.697271], [4.432668, 1.485368, 8.368376], [4.432118, 1.486586, 16.773617], [1.425913, 4.356747, 49.093394], [1.484348, 4.431541, 8.368243], [1.484037, 4.433367, 16.694456], [4.431559, 4.432594, 8.36837], [4.432537, 4.431206, 16.773586], [0.156311, 5.909586, 2.108356], [0.000126, 5.916897, 10.469837], [0.107731, 5.914736, 18.838338], [2.802852, 2.954373, 2.106307], [2.958376, 2.958373, 10.462034], [2.848511, 2.9605, 18.825505], [1.468611, 1.491508, 4.262523], [1.478863, 1.480132, 12.552511], [1.51201, 1.453853, 21.054531], [4.430693, 1.473525, 4.128507], [4.436839, 1.478763, 12.552421], [4.457045, 1.493273, 20.787872], [1.488631, 4.449557, 4.256949], [1.480185, 4.438099, 12.552506], [1.49943, 4.456015, 21.052605], [4.448123, 4.430513, 4.132085], [4.438161, 4.43673, 12.552416], [4.436911, 4.448107, 20.802448], [5.875358, -0.000285, 6.269898], [5.916898, -3.5e-05, 14.635091], [2.997458, 2.959144, 6.278356], [2.958649, 2.958489, 14.642894], [3.192232, 2.910222, 22.966525], [-0.013931, 0.041175, 0.025244], [8e-06, 5.916954, 8.368309], [0.009559, 5.917176, 16.73614], [2.958508, 2.958454, 8.368309], [2.948791, 2.959054, 16.734852], [0.011935, 5.922004, 4.19299], [1.2e-05, 5.916931, 12.552464], [-0.006132, 5.924297, 20.919717], [2.946949, 2.959848, 4.188668], [2.958512, 2.958431, 12.552464], [2.97676, 2.966396, 20.914835], [2.965233, 0.00113, 2.119739], [2.958444, -8e-06, 10.463621], [2.962039, 5.91834, 18.831858], [-0.003791, 2.984305, 2.115579], [0.000107, 2.958496, 10.463591], [-0.002577, 2.959395, 18.814521], [2.962735, 5.91797, 6.279634], [2.95858, 5.91687, 14.641307], [5.913099, 2.961161, 6.278828], [5.916917, 2.958366, 14.641337], [5.928706, 2.989468, 22.960003], [1.461525, 1.496577, 24.810968], [1.434508, 1.524544, 32.781459], [1.439136, 1.492678, 40.880487], [4.334774, 1.34263, 25.216339], [4.352249, 1.394572, 33.433997], [4.316845, 1.354555, 41.474717], [4.47305, 1.50396, 0.18301], [1.614832, 4.542624, 24.738861], [1.564795, 4.522174, 32.791593], [1.523443, 4.475139, 40.85373], [4.550533, 4.330223, 25.250953], [4.482536, 4.392204, 33.444131], [4.463229, 4.393784, 41.512454], [4.38295, 4.475107, 0.225699], [0.393622, -0.207664, 27.057171], [0.446447, 0.015335, 35.132784], [0.420502, -0.190253, 43.207851], [2.602212, 3.064931, 27.044757], [2.553399, 3.006583, 35.132784], [2.577914, 2.999541, 43.212736], [1.445872, 1.482568, 29.337394], [1.434508, 1.524543, 37.484109], [1.573833, 1.361315, 45.489857], [4.297134, 1.330208, 28.800912], [4.352249, 1.394572, 36.831571], [4.395207, 1.398721, 44.997503], [1.523882, 4.470812, 29.408522], [1.564795, 4.522174, 37.473974], [1.470249, 4.397015, 45.540921], [4.483743, 4.366815, 28.753638], [4.482536, 4.392204, 36.821437], [4.443537, 4.409066, 44.912372], [5.618848, 5.906075, 22.977816], [5.475699, 5.776308, 31.090167], [5.470597, 5.901412, 39.172762], [5.542202, 5.699193, 47.238143], [3.347049, 2.923764, 31.090701], [3.363645, 2.910164, 39.172762], [3.304765, 3.044786, 47.258099], [0.030705, 5.952786, 25.013062], [2.2e-05, 5.916874, 33.112795], [-0.018198, 5.961457, 41.170573], [2.947936, 2.949167, 25.02396], [2.958522, 2.958374, 33.112795], [2.963189, 2.95696, 41.192546], [2.986756, 2.947318, 0.010361], [-0.021133, 5.9836, 29.081768], [2.2e-05, 5.916873, 37.152773], [0.016857, 5.991779, 45.221422], [2.968515, 2.948682, 29.072111], [2.958522, 2.958374, 37.152773], [2.949001, 2.926846, 45.232306], [2.971817, 5.851824, 26.999229], [2.980894, 5.844421, 35.132784], [2.982767, 5.889748, 43.231718], [5.861952, 3.23739, 27.058169], [5.771126, 2.932858, 35.132784], [5.831577, 3.245659, 43.228314], [2.971604, 0.055076, 22.951562], [2.928036, 0.086246, 31.074115], [2.93615, 0.072326, 39.172762], [2.956818, -0.049344, 47.278872], [0.141312, 3.166302, 31.083058], [0.145918, 2.98389, 39.172762], [0.032774, 3.268897, 47.260748]]}}, "run_times": ["r²SCAN relaxation of a strained layer in the DFT code, 4 runs (20 atoms): 90 to 137 s each on 16 vCPUs (Intel Xeon).", "r²SCAN bands and permittivity of a strained layer in the DFT code, 2 runs (20 atoms): 162 to 205 s each on 16 vCPUs (Intel Xeon).", "r²SCAN, HSE06, dielectric-dependent hybrid and spin–orbit levels of a strained layer in the DFT code, 2 runs (20 atoms): 412 to 431 s each on 16 vCPUs (Intel Xeon).", "r²SCAN relaxation of the superlattice (120 atoms): 1,260 s on 16 vCPUs (Intel Xeon)."]}